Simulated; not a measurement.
{"material": "amorphous Nb₀.₇Ga₀.₃O₂.₂ on Si", "family": "amorphous insulators on silicon, germanium and other cubic channels", "design": {"channel": "Si", "host": "Nb", "guest": "Ga", "share": 0.3, "nitrogen": 0}, "what": "one periodic stack of amorphous Nb₀.₇Ga₀.₃O₂.₂ and Si(001), with two interfaces", "formula": "Ga11Nb25O95Si88", "method": "A stack is periodic, with two abrupt interfaces on Si(001), and has no native oxide, interlayer, hydrogen or fixed charge. The insulator has just enough extra anions to take the electrons of the faces' cut bonds. The insulator was melted and quenched between the faces by the learned potential PET-MAD, with every mass set to 25 u, under restraints that keep the channel whole, its back bonds free of anions, the anions apart and the film unpolarised. Then r²SCAN relaxed it for up to about eight steps at one k-point, with the channel's inner planes held, and lined up the two sides by the potentials at their atoms. The insulator's edges are medians over 6 cells of the glass alone, which PET-MAD quenched and r²SCAN relaxed. They are from PBE0 with 1/ε∞ of exact exchange, in one snapshot of PET-MAD's zero-point and 300 K vibrations. The channel's edges are HSE06's at r²SCAN's lattice, with the valence edge raised as spin–orbit coupling raises r²SCAN's. The code is our DFT code, but for the channel's lattice and spin–orbit shift and the glass's ε∞, which are VASP's.", "check_against_measurements": {"summary": "This method failed its check, against internal photoemission from one group on 12 channels and photoemission from seven groups on silicon. Between channels, a change in the insulator's conduction edge over the channel's valence edge was 0.68 eV off (root mean square), where 0.5 was allowed and predicting no change gives 0.70. A change of insulator was 0.69 eV off for electrons, against 0.64, and 0.87 for holes, against 0.92. Without silica, both were about twice as far off as predicting no change. Against internal photoemission, the conduction edges of insulators other than silica lay 0.5 eV too low on silicon, on average, and 0.5 eV too high on germanium. Barriers for holes were 0.7 eV too high on average, and Al₂O₃'s and HfO₂'s on silicon 0.9 to 2.3 eV too high. Nine of the alloy channels weren't compared, SiGe among them. The channel's gap, which the barrier for electrons subtracts, is unchecked, as are the density, the permittivity and the bonds.", "properties": {}}, "caveats": ["The potential feels no long-range field, and it sets where the ions near the interface end up, and so the interface's dipole. Melting eight pairs again in r²SCAN moved their mean barriers by up to 0.7 eV, and the standard errors leave that out.", "A stack has a gap if r²SCAN gives it over 0.3 eV at its one k-point. The others are averaged in, and the mean is unsound if they are the majority.", "By our own rule, a cell is partly crystallised if its cations' strongest Bragg peak is over half a perfect crystal's. Glassy ones have 0.15 to 0.4 of it, and some lie between.", "The hybrid's gaps of these glasses can miss those of real films by about 2 eV either way. Silica's is 9.9 eV against a measured 8.9 (Afanas'ev and Stesmans, 2000)."], "this_stack": {"electron_barrier_ev": 0.566, "hole_barrier_ev": 3.985, "r2scan_gap_at_one_k_point_ev": 0.692}, "mean_of_all_stacks": {"electron_barrier_ev": 0.532, "hole_barrier_ev": 4.018, "percent_with_a_gap": 50.0}, "partly_crystallised": false, "strongest_bragg_peak_of_the_cations": 0.237, "mean_atom_of_the_channel_faces": {"bonds_to_insulator_anions": 2.0, "bonds_to_insulator_cations": 0.0, "bonds_along_the_face": 0.0, "share_with_under_four_bonds": 0.0}, "largest_force_left_ev_angstrom": 0.345, "quench_ps": 13.8, "structure_from_learned_potential": {"lattice_angstrom": [[10.88, 0.0, 0.0], [0.0, 10.88, 0.0], [0.0, 0.0, 37.612]], "sites_fractional": [["Si", 0.0134, 0.0177, 0.3613], ["Si", 0.2195, 0.2203, 0.3595], ["Si", 0.9864, 0.4779, 0.36], ["Si", 0.2697, 0.7772, 0.3666], ["Si", 0.479, 0.983, 0.3633], ["Si", 0.7788, 0.2785, 0.3556], ["Si", 0.5294, 0.5156, 0.3594], ["Si", 0.7282, 0.7267, 0.363], ["Si", 0.1242, 0.3709, 0.3239], ["Si", 0.3732, 0.1213, 0.3259], ["Si", 0.1275, 0.8746, 0.3274], ["Si", 0.3732, 0.6276, 0.3293], ["Si", 0.63, 0.379, 0.3217], ["Si", 0.8777, 0.1239, 0.3236], ["Si", 0.6225, 0.8732, 0.3275], ["Si", 0.877, 0.6265, 0.3268], ["Si", 0.0004, 0.2488, 0.2876], ["Si", 0.2486, 0.9983, 0.2893], ["Si", 0.0015, 0.7513, 0.2906], ["Si", 0.2525, 0.5019, 0.2907], ["Si", 0.4985, 0.2488, 0.2897], ["Si", 0.747, 0.9974, 0.2901], ["Si", 0.4976, 0.749, 0.2904], ["Si", 0.7556, 0.5057, 0.288], ["Si", 0.125, 0.125, 0.2531], ["Si", 0.375, 0.375, 0.2531], ["Si", 0.125, 0.625, 0.2531], ["Si", 0.375, 0.875, 0.2531], ["Si", 0.625, 0.125, 0.2531], ["Si", 0.875, 0.375, 0.2531], ["Si", 0.625, 0.625, 0.2531], ["Si", 0.875, 0.875, 0.2531], ["Si", 0.0, 0.0, 0.2169], ["Si", 0.25, 0.25, 0.2169], ["Si", 0.0, 0.5, 0.2169], ["Si", 0.25, 0.75, 0.2169], ["Si", 0.5, 0.0, 0.2169], ["Si", 0.75, 0.25, 0.2169], ["Si", 0.5, 0.5, 0.2169], ["Si", 0.75, 0.75, 0.2169], ["Si", 0.125, 0.375, 0.1808], ["Si", 0.375, 0.125, 0.1808], ["Si", 0.125, 0.875, 0.1808], ["Si", 0.375, 0.625, 0.1808], ["Si", 0.625, 0.375, 0.1808], ["Si", 0.875, 0.125, 0.1808], ["Si", 0.625, 0.875, 0.1808], ["Si", 0.875, 0.625, 0.1808], ["Si", 0.0, 0.25, 0.1446], ["Si", 0.25, 0.0, 0.1446], ["Si", 0.0, 0.75, 0.1446], ["Si", 0.25, 0.5, 0.1446], ["Si", 0.5, 0.25, 0.1446], ["Si", 0.75, 0.0, 0.1446], ["Si", 0.5, 0.75, 0.1446], ["Si", 0.75, 0.5, 0.1446], ["Si", 0.125, 0.125, 0.1085], ["Si", 0.375, 0.375, 0.1085], ["Si", 0.125, 0.625, 0.1085], ["Si", 0.375, 0.875, 0.1085], ["Si", 0.625, 0.125, 0.1085], ["Si", 0.875, 0.375, 0.1085], ["Si", 0.625, 0.625, 0.1085], ["Si", 0.875, 0.875, 0.1085], ["Si", 0.9964, 0.0077, 0.0723], ["Si", 0.2443, 0.2519, 0.0717], ["Si", 0.0032, 0.4992, 0.0725], ["Si", 0.2481, 0.7491, 0.0708], ["Si", 0.4974, 0.0035, 0.0721], ["Si", 0.7445, 0.2529, 0.0716], ["Si", 0.4926, 0.5089, 0.0712], ["Si", 0.7442, 0.7513, 0.0735], ["Si", 0.1203, 0.3737, 0.0336], ["Si", 0.3681, 0.1264, 0.0361], ["Si", 0.1232, 0.8835, 0.0374], ["Si", 0.3648, 0.623, 0.0305], ["Si", 0.6194, 0.3851, 0.0364], ["Si", 0.8689, 0.1285, 0.0347], ["Si", 0.6162, 0.8706, 0.0368], ["Si", 0.8728, 0.6267, 0.0401], ["Si", 0.9653, 0.2795, 0.9978], ["Si", 0.2598, 0.9872, 0.9984], ["Si", 0.9763, 0.772, 0.0061], ["Si", 0.2596, 0.4693, 0.9931], ["Si", 0.4739, 0.2753, 0.0031], ["Si", 0.7649, 0.9716, 0.0029], ["Si", 0.4682, 0.7795, 0.9974], ["Si", 0.7657, 0.4953, 0.002], ["O", 0.0918, 0.8076, 0.8393], ["O", 0.6628, 0.749, 0.9047], ["Ga", 0.9878, 0.9008, 0.8147], ["O", 0.673, 0.9974, 0.8921], ["Nb", 0.8475, 0.8981, 0.4354], ["Nb", 0.45, 0.3783, 0.8951], ["O", 0.6975, 0.0121, 0.9664], ["O", 0.8628, 0.3874, 0.992], ["O", 0.8179, 0.6427, 0.728], ["O", 0.0087, 0.1208, 0.6046], ["Nb", 0.8772, 0.3123, 0.4918], ["Nb", 0.7906, 0.8821, 0.8807], ["O", 0.9516, 0.9805, 0.4666], ["Nb", 0.6216, 0.4969, 0.8224], ["O", 0.9443, 0.6372, 0.9001], ["O", 0.0352, 0.855, 0.6188], ["Nb", 0.2228, 0.1869, 0.8421], ["O", 0.3673, 0.7841, 0.8974], ["O", 0.2209, 0.0812, 0.804], ["Nb", 0.0481, 0.4224, 0.7938], ["O", 0.2524, 0.0772, 0.8795], ["O", 0.879, 0.3773, 0.3705], ["Nb", 0.9683, 0.6555, 0.496], ["O", 0.5387, 0.8511, 0.8506], ["O", 0.3709, 0.3686, 0.986], ["O", 0.878, 0.982, 0.8462], ["O", 0.3054, 0.5113, 0.4335], ["O", 0.3084, 0.3101, 0.4749], ["O", 0.8486, 0.1725, 0.6601], ["Nb", 0.3782, 0.3627, 0.4273], ["Ga", 0.1603, 0.5945, 0.4254], ["O", 0.8714, 0.8711, 0.993], ["O", 0.1479, 0.2217, 0.538], ["O", 0.9286, 0.4256, 0.6898], ["O", 0.9408, 0.9641, 0.3959], ["O", 0.2028, 0.5008, 0.9547], ["O", 0.9967, 0.1763, 0.7238], ["O", 0.7825, 0.5728, 0.8028], ["Ga", 0.652, 0.2368, 0.7646], ["O", 0.0376, 0.7096, 0.9715], ["O", 0.4766, 0.9803, 0.7959], ["O", 0.1929, 0.5918, 0.8816], ["Ga", 0.0878, 0.813, 0.6664], ["O", 0.7358, 0.2818, 0.7254], ["Nb", 0.5155, 0.8601, 0.9014], ["O", 0.4859, 0.4449, 0.8518], ["O", 0.2042, 0.7599, 0.5694], ["O", 0.0077, 0.5293, 0.8322], ["O", 0.3787, 0.791, 0.759], ["O", 0.1983, 0.0545, 0.4804], ["O", 0.2061, 0.7357, 0.4034], ["O", 0.5187, 0.7515, 0.957], ["O", 0.7951, 0.9563, 0.6185], ["O", 0.7761, 0.7852, 0.4], ["O", 0.509, 0.5023, 0.9242], ["Nb", 0.0566, 0.8085, 0.5692], ["Nb", 0.8765, 0.2708, 0.6998], ["Ga", 0.6134, 0.6262, 0.9378], ["O", 0.7336, 0.4947, 0.8656], ["O", 0.9831, 0.045, 0.7885], ["O", 0.2048, 0.0415, 0.9622], ["Nb", 0.4815, 0.8015, 0.8028], ["O", 0.0517, 0.2071, 0.8463], ["Ga", 0.0797, 0.9461, 0.4952], ["O", 0.5327, 0.6257, 0.805], ["O", 0.1056, 0.8802, 0.7452], ["O", 0.8751, 0.4809, 0.4987], ["O", 0.2772, 0.2737, 0.3974], ["O", 0.9171, 0.8041, 0.7805], ["O", 0.0111, 0.3856, 0.9002], ["Nb", 0.6383, 0.1524, 0.4297], ["O", 0.0456, 0.6645, 0.6798], ["O", 0.0296, 0.2772, 0.4692], ["Nb", 0.7827, 0.7105, 0.7713], ["O", 0.3627, 0.8819, 0.9898], ["O", 0.3766, 0.8805, 0.3757], ["O", 0.8922, 0.2219, 0.5331], ["O", 0.5125, 0.253, 0.4451], ["Ga", 0.0138, 0.1385, 0.5581], ["O", 0.5439, 0.2137, 0.9694], ["Nb", 0.8817, 0.1647, 0.8217], ["O", 0.5396, 0.2374, 0.8983], ["Nb", 0.6235, 0.1246, 0.9334], ["O", 0.728, 0.5684, 0.9666], ["O", 0.0795, 0.5746, 0.4676], ["O", 0.7734, 0.211, 0.9298], ["O", 0.0128, 0.0831, 0.9069], ["O", 0.2786, 0.345, 0.892], ["O", 0.192, 0.3497, 0.8044], ["Ga", 0.1636, 0.0138, 0.9167], ["O", 0.6279, 0.6189, 0.3731], ["O", 0.8665, 0.7501, 0.4666], ["O", 0.0037, 0.2403, 0.9584], ["O", 0.7111, 0.9965, 0.445], ["O", 0.3923, 0.2191, 0.8237], ["O", 0.8891, 0.8741, 0.9185], ["Nb", 0.9361, 0.2311, 0.9089], ["O", 0.312, 0.0431, 0.738], ["Nb", 0.178, 0.2187, 0.4904], ["Nb", 0.2674, 0.8827, 0.7307], ["O", 0.6257, 0.3784, 0.7902], ["O", 0.8147, 0.7489, 0.8462], ["O", 0.056, 0.5208, 0.3949], ["O", 0.4898, 0.4287, 0.3931], ["O", 0.8277, 0.2268, 0.8645], ["O", 0.6405, 0.8039, 0.7756], ["O", 0.8155, 0.9808, 0.7318], ["O", 0.7377, 0.1445, 0.7963], ["O", 0.1431, 0.8444, 0.9081], ["Nb", 0.9195, 0.0259, 0.6375], ["O", 0.9555, 0.6795, 0.548], ["O", 0.9214, 0.3065, 0.7913], ["O", 0.4963, 0.2, 0.7527], ["O", 0.7196, 0.2207, 0.392], ["O", 0.9992, 0.9543, 0.6821], ["O", 0.1171, 0.1205, 0.3734], ["Nb", 0.8735, 0.5905, 0.8582], ["O", 0.3331, 0.7499, 0.8284], ["O", 0.7528, 0.245, 0.4642], ["O", 0.0895, 0.7837, 0.5014], ["O", 0.4809, 0.004, 0.9256], ["O", 0.0454, 0.5143, 0.7525], ["O", 0.04, 0.975, 0.5434], ["Ga", 0.0114, 0.761, 0.9276], ["Nb", 0.9707, 0.006, 0.7358], ["Nb", 0.2235, 0.7473, 0.8668], ["O", 0.2466, 0.847, 0.6829], ["Ga", 0.1593, 0.4548, 0.9101], ["O", 0.535, 0.0553, 0.3979], ["Nb", 0.3917, 0.116, 0.7828], ["Ga", 0.9664, 0.5748, 0.7113]]}, "structure_after_r2scan": {"lattice_angstrom": [[10.88, 0.0, 0.0], [0.0, 10.88, 0.0], [0.0, 0.0, 37.612]], "sites_fractional": [["Si", 0.0175, 0.0183, 0.3608], ["Si", 0.224, 0.2174, 0.3596], ["Si", 0.9857, 0.4785, 0.3604], ["Si", 0.2734, 0.7774, 0.3657], ["Si", 0.4824, 0.9801, 0.3628], ["Si", 0.7816, 0.2775, 0.3553], ["Si", 0.5345, 0.5163, 0.3597], ["Si", 0.7327, 0.7256, 0.3629], ["Si", 0.1276, 0.3719, 0.3255], ["Si", 0.3765, 0.1202, 0.3259], ["Si", 0.1297, 0.8742, 0.3273], ["Si", 0.3761, 0.626, 0.3298], ["Si", 0.6311, 0.3775, 0.3222], ["Si", 0.88, 0.1234, 0.3237], ["Si", 0.6265, 0.8723, 0.3277], ["Si", 0.8789, 0.6258, 0.3265], ["Si", 0.0027, 0.2507, 0.2881], ["Si", 0.2496, 0.9987, 0.2891], ["Si", 0.0024, 0.7517, 0.2903], ["Si", 0.2535, 0.5019, 0.2908], ["Si", 0.4993, 0.2491, 0.2894], ["Si", 0.7483, 0.998, 0.2899], ["Si", 0.4993, 0.7491, 0.2905], ["Si", 0.7557, 0.5053, 0.288], ["Si", 0.125, 0.125, 0.2531], ["Si", 0.375, 0.375, 0.2531], ["Si", 0.125, 0.625, 0.2531], ["Si", 0.375, 0.875, 0.2531], ["Si", 0.625, 0.125, 0.2531], ["Si", 0.875, 0.375, 0.2531], ["Si", 0.625, 0.625, 0.2531], ["Si", 0.875, 0.875, 0.2531], ["Si", 0.0, 0.0, 0.2169], ["Si", 0.25, 0.25, 0.2169], ["Si", 0.0, 0.5, 0.2169], ["Si", 0.25, 0.75, 0.2169], ["Si", 0.5, 0.0, 0.2169], ["Si", 0.75, 0.25, 0.2169], ["Si", 0.5, 0.5, 0.2169], ["Si", 0.75, 0.75, 0.2169], ["Si", 0.125, 0.375, 0.1808], ["Si", 0.375, 0.125, 0.1808], ["Si", 0.125, 0.875, 0.1808], ["Si", 0.375, 0.625, 0.1808], ["Si", 0.625, 0.375, 0.1808], ["Si", 0.875, 0.125, 0.1808], ["Si", 0.625, 0.875, 0.1808], ["Si", 0.875, 0.625, 0.1808], ["Si", 0.0, 0.25, 0.1446], ["Si", 0.25, 0.0, 0.1446], ["Si", 0.0, 0.75, 0.1446], ["Si", 0.25, 0.5, 0.1446], ["Si", 0.5, 0.25, 0.1446], ["Si", 0.75, 0.0, 0.1446], ["Si", 0.5, 0.75, 0.1446], ["Si", 0.75, 0.5, 0.1446], ["Si", 0.125, 0.125, 0.1085], ["Si", 0.375, 0.375, 0.1085], ["Si", 0.125, 0.625, 0.1085], ["Si", 0.375, 0.875, 0.1085], ["Si", 0.625, 0.125, 0.1085], ["Si", 0.875, 0.375, 0.1085], ["Si", 0.625, 0.625, 0.1085], ["Si", 0.875, 0.875, 0.1085], ["Si", 0.9997, 0.0041, 0.0723], ["Si", 0.2461, 0.2508, 0.0716], ["Si", 0.0037, 0.4991, 0.0723], ["Si", 0.2497, 0.7484, 0.0706], ["Si", 0.4987, 0.0017, 0.072], ["Si", 0.7467, 0.2511, 0.0724], ["Si", 0.4939, 0.5077, 0.0715], ["Si", 0.7456, 0.75, 0.0733], ["Si", 0.1242, 0.3753, 0.0334], ["Si", 0.37, 0.1244, 0.0358], ["Si", 0.1253, 0.8805, 0.0363], ["Si", 0.3678, 0.6217, 0.0301], ["Si", 0.6226, 0.3834, 0.0379], ["Si", 0.8718, 0.1268, 0.0357], ["Si", 0.6186, 0.8699, 0.0361], ["Si", 0.8739, 0.6258, 0.0393], ["Si", 0.9671, 0.2791, 0.0004], ["Si", 0.2635, 0.9851, 0.9982], ["Si", 0.9794, 0.7679, 0.0049], ["Si", 0.2666, 0.4679, 0.9929], ["Si", 0.4796, 0.274, 0.0047], ["Si", 0.7714, 0.9699, 0.0039], ["Si", 0.4714, 0.7773, 0.997], ["Si", 0.7656, 0.4915, 0.0027], ["O", 0.1023, 0.8166, 0.8404], ["O", 0.6745, 0.7538, 0.9061], ["Ga", 0.9899, 0.8966, 0.8148], ["O", 0.6763, 0.9988, 0.8939], ["Nb", 0.8586, 0.8917, 0.435], ["Nb", 0.475, 0.3742, 0.8861], ["O", 0.7105, 0.0141, 0.9666], ["O", 0.8644, 0.385, 0.9921], ["O", 0.8484, 0.6192, 0.7237], ["O", 0.0456, 0.119, 0.6051], ["Nb", 0.8905, 0.3032, 0.4919], ["Nb", 0.7921, 0.8807, 0.8796], ["O", 0.9651, 0.9719, 0.4664], ["Nb", 0.6543, 0.4968, 0.8143], ["O", 0.9651, 0.628, 0.8949], ["O", 0.0654, 0.8469, 0.6161], ["Nb", 0.2363, 0.1663, 0.8363], ["O", 0.3765, 0.8035, 0.8951], ["O", 0.2451, 0.0588, 0.798], ["Nb", 0.0719, 0.4136, 0.7892], ["O", 0.2601, 0.0689, 0.8769], ["O", 0.8794, 0.377, 0.3708], ["Nb", 0.9759, 0.6434, 0.4963], ["O", 0.5598, 0.8521, 0.851], ["O", 0.3792, 0.368, 0.9869], ["O", 0.8752, 0.9831, 0.8433], ["O", 0.3016, 0.5017, 0.4294], ["O", 0.3238, 0.3123, 0.4751], ["O", 0.8643, 0.138, 0.6558], ["Nb", 0.388, 0.3597, 0.4264], ["Ga", 0.1624, 0.5939, 0.4232], ["O", 0.8756, 0.8693, 0.9924], ["O", 0.1693, 0.2251, 0.5373], ["O", 0.9497, 0.3946, 0.6861], ["O", 0.9454, 0.9641, 0.3957], ["O", 0.216, 0.4976, 0.9534], ["O", 0.9922, 0.1383, 0.7208], ["O", 0.8017, 0.5879, 0.7983], ["Ga", 0.6603, 0.252, 0.7597], ["O", 0.0345, 0.7032, 0.9696], ["O", 0.5147, 0.9743, 0.7916], ["O", 0.2145, 0.5951, 0.88], ["Ga", 0.111, 0.7937, 0.6627], ["O", 0.7433, 0.2479, 0.7179], ["Nb", 0.5265, 0.8667, 0.9047], ["O", 0.5409, 0.3966, 0.8419], ["O", 0.2233, 0.7347, 0.5681], ["O", 0.0334, 0.5298, 0.8254], ["O", 0.3985, 0.7802, 0.7588], ["O", 0.2129, 0.052, 0.48], ["O", 0.2087, 0.7363, 0.4026], ["O", 0.5201, 0.7489, 0.9554], ["O", 0.8394, 0.9475, 0.6037], ["O", 0.7842, 0.7804, 0.4003], ["O", 0.5252, 0.5085, 0.9128], ["Nb", 0.0797, 0.793, 0.5647], ["Nb", 0.8876, 0.241, 0.6942], ["Ga", 0.6187, 0.6246, 0.9358], ["O", 0.7674, 0.485, 0.8579], ["O", 0.9763, 0.0266, 0.7831], ["O", 0.2112, 0.04, 0.9614], ["Nb", 0.5053, 0.7988, 0.8048], ["O", 0.0654, 0.1706, 0.8362], ["Ga", 0.0937, 0.9439, 0.495], ["O", 0.5466, 0.6247, 0.8136], ["O", 0.128, 0.8714, 0.7429], ["O", 0.8892, 0.4739, 0.4983], ["O", 0.2894, 0.2649, 0.3974], ["O", 0.9511, 0.7738, 0.7836], ["O", 0.0422, 0.3715, 0.8987], ["Nb", 0.6465, 0.1436, 0.4291], ["O", 0.0639, 0.6438, 0.6742], ["O", 0.044, 0.2724, 0.4696], ["Nb", 0.8112, 0.7227, 0.7607], ["O", 0.3657, 0.879, 0.9893], ["O", 0.3795, 0.88, 0.3763], ["O", 0.9146, 0.2154, 0.5334], ["O", 0.5227, 0.2445, 0.4445], ["Ga", 0.041, 0.136, 0.558], ["O", 0.5575, 0.2149, 0.9716], ["Nb", 0.8896, 0.1608, 0.82], ["O", 0.5442, 0.2304, 0.8999], ["Nb", 0.6345, 0.1276, 0.9352], ["O", 0.7205, 0.5573, 0.9666], ["O", 0.097, 0.5816, 0.4683], ["O", 0.7813, 0.2166, 0.9285], ["O", 0.0258, 0.0861, 0.9056], ["O", 0.3035, 0.3522, 0.8854], ["O", 0.2078, 0.3307, 0.8036], ["Ga", 0.1741, 0.0094, 0.9157], ["O", 0.631, 0.6203, 0.3739], ["O", 0.8791, 0.7426, 0.4675], ["O", 0.007, 0.2368, 0.9606], ["O", 0.7231, 0.9892, 0.4454], ["O", 0.4092, 0.1966, 0.8218], ["O", 0.9011, 0.8702, 0.9147], ["Nb", 0.9507, 0.2323, 0.912], ["O", 0.3449, 0.0241, 0.7336], ["Nb", 0.1956, 0.2171, 0.4896], ["Nb", 0.295, 0.866, 0.7285], ["O", 0.6451, 0.4124, 0.773], ["O", 0.8261, 0.7501, 0.8469], ["O", 0.0423, 0.5263, 0.3971], ["O", 0.503, 0.4293, 0.3945], ["O", 0.8555, 0.2293, 0.8628], ["O", 0.6543, 0.7775, 0.774], ["O", 0.8377, 0.8878, 0.7319], ["O", 0.7419, 0.1692, 0.7947], ["O", 0.1539, 0.8394, 0.9088], ["Nb", 0.9527, 0.0044, 0.6307], ["O", 0.9743, 0.6611, 0.5486], ["O", 0.942, 0.3044, 0.7889], ["O", 0.5037, 0.2073, 0.7508], ["O", 0.7269, 0.2174, 0.3925], ["O", 0.014, 0.9309, 0.6795], ["O", 0.12, 0.1206, 0.3741], ["Nb", 0.8968, 0.5915, 0.8512], ["O", 0.3469, 0.764, 0.8273], ["O", 0.7663, 0.2353, 0.4655], ["O", 0.094, 0.7829, 0.5064], ["O", 0.4884, 0.0045, 0.9298], ["O", 0.0793, 0.4903, 0.7455], ["O", 0.0681, 0.974, 0.5439], ["Ga", 0.0188, 0.7516, 0.9249], ["Nb", 0.9843, 0.9663, 0.7332], ["Nb", 0.2359, 0.7531, 0.8657], ["O", 0.2674, 0.8235, 0.6814], ["Ga", 0.1858, 0.4537, 0.9076], ["O", 0.5426, 0.0484, 0.3979], ["Nb", 0.4161, 0.1021, 0.7794], ["Ga", 0.9919, 0.5462, 0.7055]]}, "definitions": "The barrier for holes is the channel's valence edge less the insulator's, and that for electrons is the insulator's conduction edge less the channel's. By our own rule, the glass's valence edge passes over one filled level for every 20 anions, which in oxides usually puts it 0.2 to 0.7 eV under the highest, and with nitrogen can put it further. Its conduction edge passes over up to as many empty levels that are spread over fewer than ten atoms.", "run_times": ["r²SCAN and HSE06 on the channel's crystal in our DFT code (8 atoms): 26 s on 16 vCPUs (Intel Xeon).", "melt, quench and vibrations of the glass with PET-MAD, 6 runs (96 atoms): 2,056 to 3,158 s each on 4 vCPUs (AMD EPYC).", "r²SCAN relaxation of the glass in our DFT code, 6 runs (96 atoms): 209 to 588 s each on 16 vCPUs (AMD EPYC, Intel Xeon).", "levels of the glass in our DFT code, once with HSE06 and twice with dielectric-dependent PBE0, 6 runs (96 atoms): 271 to 577 s each on 16 vCPUs (AMD EPYC, Intel Xeon).", "melt and quench of the insulator on the channel with PET-MAD, 10 runs (219 atoms): 1,063 to 1,536 s each on 16 vCPUs (AMD EPYC).", "r²SCAN relaxation of the stack in our DFT code, 10 runs (219 atoms): 153 to 436 s each on 16 vCPUs (AMD EPYC, Intel Xeon)."]}